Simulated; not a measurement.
{"formula": "Rb3Ge2H4", "space_group": "C2/c", "property": "magnetic ground state among collinear orders", "method": {"name": "r²SCAN+rVV10", "program": "dft", "known_error": "On metals with no moment on V to Ni or in an f shell in our tests, it told rightly whether a magnet has a net moment or is an antiferromagnet in 4 of 7, gave moments to 7 of 18 that have no magnetic order, and made weak magnets' moments several times too large. Its competing phases and elements may have used any of our builds. Put on one zero, their energies agreed within 0.13 meV per atom in nine of ten, but about one magnetic run in fifty ended in another state."}, "notes": ["The moments are spins alone, and a site's is that within a sphere whose radius is about 0.4 of its atom's shortest bond.", "A label such as Rb2 counts that element's sites, in the structure's order."], "caution": "Some of these results are doubtful; see the notes after them.", "values": {"magnetic_order": "antiferromagnetic", "kind_of_order_is_decided_in_this_method": true, "net_moment_μB_per_formula_unit": 0.0, "site_moments_μB": {"Rb2": [0.01, -0.01]}, "list_of_orders": [{"order": "the ground state's order (spins opposed in none of the Rb2–Rb2 pairs at 4.62 Å, all at 4.79 Å and all at 4.80 Å)", "energy_meV_per_magnetic_atom": -15.2}, {"order": "spins opposed in all of the Rb2–Rb2 pairs at 4.80 Å", "energy_meV_per_magnetic_atom": -11.1}, {"order": "an opposed order", "energy_meV_per_magnetic_atom": -10.6}, {"order": "parallel spins", "energy_meV_per_magnetic_atom": 0}, {"order": "spins opposed in all of the Rb1–Rb2 pairs at 4.17 Å, none of the Rb2–Rb2 pairs at 4.62 Å, half of the Rb1–Rb1 pairs at 4.91 Å and all at 7.40 Å", "energy_meV_per_magnetic_atom": 13.0}]}, "structure": {"cell": {"a": 12.781, "b": 9.054, "c": 9.296, "beta": 106.01}, "sites": [["Rb", "4e", 0, 0.0868, 0.25], ["Rb", "8f", 0.163, 0.4371, 0.6692], ["Ge", "8f", 0.1535, 0.1981, 0.9826], ["H", "8f", 0.0944, 0.354, 0.9261], ["H", "8f", 0.1432, 0.1505, 0.8125]], "relaxed_in": "r²SCAN+rVV10", "starting_structure": "a calculated one from the Alexandria database"}, "ground_state": {"method": "r²SCAN+rVV10", "program": "dft", "energy_above_hull_meV_per_atom": 88}, "notes_on_the_results": {"notes": ["By their coarse meshes of k-points, the list's energies can be several meV off.", "Spins are parallel out to 4.62 Å, and opposed in all of the Rb2–Rb2 pairs at 4.79 Å and in all at 4.80 Å. Each spin is spread over several atoms or lies between them. The spin density's absolute value adds up to 0.71 μB per formula unit, and the moments within atomic spheres, without their signs, to 0.03. The state that counts as parallel spins has a net moment of 0.79 μB per formula unit. DFT often gives a metal weak moments that the real one lacks, so this one's may not be real.", "This is the lowest state found from 20 collinear starts. The list's distances and energies, per magnetic atom, are from rougher runs with fewer k-points, on the structure relaxed from parallel spins. With the full k-points, and relaxed only where that promised a gain, this state lies 14.4 meV per magnetic atom below parallel spins. Relaxing this order promised next to no gain, so its structure is the one to which the parallel start relaxed. Most of the moment lies outside the spheres of the atoms that count as magnetic, so these energies aren't couplings between those atoms' spins. The list leaves out the starts that lost their opposed spins, or that were compared only on other k-points, and some higher states. The atoms that count as magnetic here are 2/3 of the Rb.", "The ground state's bands, in r²SCAN+rVV10, touch or overlap only slightly, and that functional can close a real gap."]}}